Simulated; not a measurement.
{"series": "A free film of tetragonal (P4₂/nmc) ZrO2 with (001) faces, at its crystal's own lattice, with 2 × (H2O taken up) on each face of the cell", "what_changes": "the thickness", "about": "These values are gathered from the members' own records, and the series may have further members that aren't given here. A pair of members is compared in the methods that have both. The methods disagree on it if two put it in opposite orders, each by more than any stated margin, and it's otherwise too close to tell if one is within that margin. Signs are counted likewise. A percentage is null where the mean size is within the margin. Agreement between methods doesn't show that they're right.", "quantities": [{"quantity": "the mean surface energy of its two faces, against free H2O at 0 K, in J/m²", "methods_and_checks": ["Single points, in VASP unless another code is named, on r²SCAN+rVV10 structures that the learned potential PET-MAD searched, at 0 K with static nuclei. One-shot HSE06 is HSE06's energy and levels on r²SCAN+rVV10's orbitals, without self-consistency. r²SCAN+rVV10's adsorption energies of water, with no vibrations, against 10 heats measured on oxides' powders: 39% off on average (our mark is 25%), and 10 are too large in size; the changes between them are 59% off (mark 50%), and 26 of 33 go the right way. This missed our marks. r²SCAN+rVV10's adsorption energies of water and ammonia, with no vibrations, against 6 from thermal desorption off single faces of TiO2 and MgO: 24% off on average (our mark is 25%), and 5 are too large in size; the changes between them are 40% off (mark 50%), and 6 of 6 go the right way. This met our marks. r²SCAN+rVV10's surface energies with water, against 7 measured on powders: 62% off on average (our mark is 25%), and 0 are too large in size; the changes between them are 92% off (mark 50%), and 13 of 17 go the right way. This missed our marks. A search with twice the effort, from another seed, found a lower form, by over 0.02 J/m², in 3 of 34 films with an ending or moved ions that keep their phase. The largest gain was 0.09 J/m², or 8% of their mean surface energy. The records give the forms so found, but a film with no such start may have missed as much."], "members": [{"member": "2 layers", "note": "A film that we count as having left this phase is 0.18 J/m² lower in r²SCAN+rVV10. Any faces with which it leaves its phase are passed over, so its faces needn't be those that it has at other thicknesses.", "r²SCAN+rVV10": -0.013, "r²SCAN": -0.026, "PBEsol": -0.118, "LDA": -0.491, "one-shot HSE06": 0.122, "HSE06": 0.116}, {"member": "4 layers", "note": "A film that we count as having left this phase is 0.25 J/m² lower in r²SCAN+rVV10. Any faces with which it leaves its phase are passed over, so its faces needn't be those that it has at other thicknesses.", "r²SCAN+rVV10": 0.064, "r²SCAN": 0.032, "PBEsol": -0.056, "LDA": -0.379, "one-shot HSE06": 0.178, "HSE06": 0.172}, {"member": "6 layers", "note": "A film that we count as having left this phase is 0.29 J/m² lower in r²SCAN+rVV10. Any faces with which it leaves its phase are passed over, so its faces needn't be those that it has at other thicknesses. The bare film that its change counts from is only metastable, 0.03 J/m² over one that has left the phase, in r²SCAN+rVV10.", "r²SCAN+rVV10": 0.1, "r²SCAN": 0.056, "PBEsol": -0.019, "LDA": -0.315, "one-shot HSE06": 0.177, "HSE06": 0.172}, {"member": "8 layers", "note": "A film that we count as having left this phase is 0.43 J/m² lower in r²SCAN+rVV10. Any faces with which it leaves its phase are passed over, so its faces needn't be those that it has at other thicknesses.", "r²SCAN+rVV10": 0.2, "r²SCAN": 0.178, "PBEsol": 0.095, "LDA": -0.272, "one-shot HSE06": 0.286, "HSE06": 0.273}], "agreement": {"margin": 0.02, "all methods": {"on_each_member's_sign": {"agree": 0, "disagree": 4}, "on_each_pair's_order": {"agree": 5, "disagree": 0, "too_close_to_tell": 1}}, "r²SCAN against r²SCAN+rVV10": {"on_each_member's_sign": {"agree": 3, "disagree": 0, "too_close_to_tell": 1}, "on_each_pair's_order": {"agree": 6, "disagree": 0}, "mean_difference": -0.0278, "mean_absolute_difference_as_percent_of_the_mean_size": 29.4, "mean_absolute_difference_in_changes_between_members_as_percent_of_their_mean_size": 15.3}, "PBEsol against r²SCAN+rVV10": {"on_each_member's_sign": {"agree": 1, "disagree": 1, "too_close_to_tell": 2}, "on_each_pair's_order": {"agree": 6, "disagree": 0}, "mean_difference": -0.112, "mean_absolute_difference_as_percent_of_the_mean_size": 119.1, "mean_absolute_difference_in_changes_between_members_as_percent_of_their_mean_size": 8.7}, "LDA against r²SCAN+rVV10": {"on_each_member's_sign": {"agree": 0, "disagree": 3, "too_close_to_tell": 1}, "on_each_pair's_order": {"agree": 6, "disagree": 0}, "mean_difference": -0.452, "mean_absolute_difference_as_percent_of_the_mean_size": 479.6, "mean_absolute_difference_in_changes_between_members_as_percent_of_their_mean_size": 32.3}, "one-shot HSE06 against r²SCAN+rVV10": {"on_each_member's_sign": {"agree": 3, "disagree": 0, "too_close_to_tell": 1}, "on_each_pair's_order": {"agree": 5, "disagree": 0, "too_close_to_tell": 1}, "mean_difference": 0.103, "mean_absolute_difference_as_percent_of_the_mean_size": 109.3, "mean_absolute_difference_in_changes_between_members_as_percent_of_their_mean_size": 29.9}, "HSE06 against r²SCAN+rVV10": {"on_each_member's_sign": {"agree": 3, "disagree": 0, "too_close_to_tell": 1}, "on_each_pair's_order": {"agree": 5, "disagree": 0, "too_close_to_tell": 1}, "mean_difference": 0.0955, "mean_absolute_difference_as_percent_of_the_mean_size": 101.3, "mean_absolute_difference_in_changes_between_members_as_percent_of_their_mean_size": 30.5}}}, {"quantity": "the film's energy over the compound's usual crystal, against free H2O at 0 K, in meV per cation", "methods_and_checks": ["Single points, in VASP unless another code is named, on r²SCAN+rVV10 structures that the learned potential PET-MAD searched, at 0 K with static nuclei. One-shot HSE06 is HSE06's energy and levels on r²SCAN+rVV10's orbitals, without self-consistency. r²SCAN+rVV10's adsorption energies of water, with no vibrations, against 10 heats measured on oxides' powders: 39% off on average (our mark is 25%), and 10 are too large in size; the changes between them are 59% off (mark 50%), and 26 of 33 go the right way. This missed our marks. r²SCAN+rVV10's adsorption energies of water and ammonia, with no vibrations, against 6 from thermal desorption off single faces of TiO2 and MgO: 24% off on average (our mark is 25%), and 5 are too large in size; the changes between them are 40% off (mark 50%), and 6 of 6 go the right way. This met our marks. r²SCAN+rVV10's surface energies with water, against 7 measured on powders: 62% off on average (our mark is 25%), and 0 are too large in size; the changes between them are 92% off (mark 50%), and 13 of 17 go the right way. This missed our marks. A search with twice the effort, from another seed, found a lower form, by over 0.02 J/m², in 3 of 34 films with an ending or moved ions that keep their phase. The largest gain was 0.09 J/m², or 8% of their mean surface energy. The records give the forms so found, but a film with no such start may have missed as much."], "members": [{"member": "2 layers", "note": "A film that we count as having left this phase is 0.18 J/m² lower in r²SCAN+rVV10. Any faces with which it leaves its phase are passed over, so its faces needn't be those that it has at other thicknesses.", "r²SCAN+rVV10": 50.1, "r²SCAN": 59.0, "PBEsol": -16.7, "LDA": -340.9, "one-shot HSE06": 195.1, "HSE06": 188.6}, {"member": "4 layers", "note": "A film that we count as having left this phase is 0.25 J/m² lower in r²SCAN+rVV10. Any faces with which it leaves its phase are passed over, so its faces needn't be those that it has at other thicknesses.", "r²SCAN+rVV10": 86.6, "r²SCAN": 92.5, "PBEsol": 56.0, "LDA": -98.1, "one-shot HSE06": 168.4, "HSE06": 164.8}, {"member": "6 layers", "note": "A film that we count as having left this phase is 0.29 J/m² lower in r²SCAN+rVV10. Any faces with which it leaves its phase are passed over, so its faces needn't be those that it has at other thicknesses. The bare film that its change counts from is only metastable, 0.03 J/m² over one that has left the phase, in r²SCAN+rVV10.", "r²SCAN+rVV10": 87.6, "r²SCAN": 94.7, "PBEsol": 73.6, "LDA": -30.0, "one-shot HSE06": 144.2, "HSE06": 141.7}, {"member": "8 layers", "note": "A film that we count as having left this phase is 0.43 J/m² lower in r²SCAN+rVV10. Any faces with which it leaves its phase are passed over, so its faces needn't be those that it has at other thicknesses.", "r²SCAN+rVV10": 101.1, "r²SCAN": 115.6, "PBEsol": 97.9, "LDA": -0.2, "one-shot HSE06": 154.3, "HSE06": 150.5}], "agreement": {"margin": 3.0, "all methods": {"on_each_member's_sign": {"agree": 0, "disagree": 3, "too_close_to_tell": 1}, "on_each_pair's_order": {"agree": 1, "disagree": 5}}, "r²SCAN against r²SCAN+rVV10": {"on_each_member's_sign": {"agree": 4, "disagree": 0}, "on_each_pair's_order": {"agree": 5, "disagree": 0, "too_close_to_tell": 1}, "mean_difference": 9.1, "mean_absolute_difference_as_percent_of_the_mean_size": 11.2, "mean_absolute_difference_in_changes_between_members_as_percent_of_their_mean_size": 17.9}, "PBEsol against r²SCAN+rVV10": {"on_each_member's_sign": {"agree": 3, "disagree": 1}, "on_each_pair's_order": {"agree": 5, "disagree": 0, "too_close_to_tell": 1}, "mean_difference": -28.6, "mean_absolute_difference_as_percent_of_the_mean_size": 35.2, "mean_absolute_difference_in_changes_between_members_as_percent_of_their_mean_size": 134.7}, "LDA against r²SCAN+rVV10": {"on_each_member's_sign": {"agree": 0, "disagree": 3, "too_close_to_tell": 1}, "on_each_pair's_order": {"agree": 5, "disagree": 0, "too_close_to_tell": 1}, "mean_difference": -199.0, "mean_absolute_difference_as_percent_of_the_mean_size": 244.2, "mean_absolute_difference_in_changes_between_members_as_percent_of_their_mean_size": 607.9}, "one-shot HSE06 against r²SCAN+rVV10": {"on_each_member's_sign": {"agree": 4, "disagree": 0}, "on_each_pair's_order": {"agree": 1, "disagree": 4, "too_close_to_tell": 1}, "mean_difference": 84.2, "mean_absolute_difference_as_percent_of_the_mean_size": 103.4, "mean_absolute_difference_in_changes_between_members_as_percent_of_their_mean_size": 195.2}, "HSE06 against r²SCAN+rVV10": {"on_each_member's_sign": {"agree": 4, "disagree": 0}, "on_each_pair's_order": {"agree": 1, "disagree": 4, "too_close_to_tell": 1}, "mean_difference": 80.1, "mean_absolute_difference_as_percent_of_the_mean_size": 98.4, "mean_absolute_difference_in_changes_between_members_as_percent_of_their_mean_size": 189.2}}}, {"quantity": "the film's gap, in eV", "methods_and_checks": ["Single points, in VASP unless another code is named, on r²SCAN+rVV10 structures that the learned potential PET-MAD searched, at 0 K with static nuclei. One-shot HSE06 is HSE06's energy and levels on r²SCAN+rVV10's orbitals, without self-consistency. The crystals' ionisation energies in HSE06, one-shot or self-consistent, against 9 from photoemission on oxides and GaN: 7% off on average (our mark is 10%), and 3 are too large in size; the changes between them are 71% off (mark 50%), and 24 of 27 go the right way. This missed our marks. A search with twice the effort, from another seed, found a lower form, by over 0.02 J/m², in 3 of 34 films with an ending or moved ions that keep their phase. The largest gain was 0.09 J/m², or 8% of their mean surface energy. The records give the forms so found, but a film with no such start may have missed as much. With hydrogen on the faces, the levels depend on which of several nearly tied arrangements is lowest. In 33 of our first 94 watered films with several forms, those within 0.1 eV of each other differed by over 0.5 eV in the vacuum's step, and by up to 1.9 eV, or 30% of an ionisation energy. One-shot gaps are wider than self-consistent ones by 10% in TiO2, 32% in CeO2, and within 5% of them in our other compounds that had both."], "members": [{"member": "2 layers", "note": "A film that we count as having left this phase is 0.18 J/m² lower in r²SCAN+rVV10. Any faces with which it leaves its phase are passed over, so its faces needn't be those that it has at other thicknesses.", "r²SCAN+rVV10": 4.27, "one-shot HSE06": 5.42, "HSE06": 5.22}, {"member": "4 layers", "note": "A film that we count as having left this phase is 0.25 J/m² lower in r²SCAN+rVV10. Any faces with which it leaves its phase are passed over, so its faces needn't be those that it has at other thicknesses.", "r²SCAN+rVV10": 4.62, "one-shot HSE06": 5.57, "HSE06": 5.35}, {"member": "6 layers", "note": "A film that we count as having left this phase is 0.29 J/m² lower in r²SCAN+rVV10. Any faces with which it leaves its phase are passed over, so its faces needn't be those that it has at other thicknesses. The bare film that its change counts from is only metastable, 0.03 J/m² over one that has left the phase, in r²SCAN+rVV10.", "r²SCAN+rVV10": 4.52, "one-shot HSE06": 5.78, "HSE06": 5.67}, {"member": "8 layers", "note": "A film that we count as having left this phase is 0.43 J/m² lower in r²SCAN+rVV10. Any faces with which it leaves its phase are passed over, so its faces needn't be those that it has at other thicknesses.", "r²SCAN+rVV10": 4.33, "one-shot HSE06": 5.66, "HSE06": 5.54}], "agreement": {"margin": 0.05, "all methods": {"on_each_member's_sign": {"agree": 4, "disagree": 0}, "on_each_pair's_order": {"agree": 4, "disagree": 2}}, "one-shot HSE06 against r²SCAN+rVV10": {"on_each_member's_sign": {"agree": 4, "disagree": 0}, "on_each_pair's_order": {"agree": 4, "disagree": 2}, "mean_difference": 1.17, "mean_absolute_difference_as_percent_of_the_mean_size": 26.4, "mean_absolute_difference_in_changes_between_members_as_percent_of_their_mean_size": 100.8}, "HSE06 against r²SCAN+rVV10": {"on_each_member's_sign": {"agree": 4, "disagree": 0}, "on_each_pair's_order": {"agree": 4, "disagree": 2}, "mean_difference": 1.01, "mean_absolute_difference_as_percent_of_the_mean_size": 22.8, "mean_absolute_difference_in_changes_between_members_as_percent_of_their_mean_size": 132.3}}}, {"quantity": "the crystal's ionisation energy through the film's faces, as their mean, in eV", "methods_and_checks": ["Single points, in VASP unless another code is named, on r²SCAN+rVV10 structures that the learned potential PET-MAD searched, at 0 K with static nuclei. One-shot HSE06 is HSE06's energy and levels on r²SCAN+rVV10's orbitals, without self-consistency. The crystals' ionisation energies in HSE06, one-shot or self-consistent, against 9 from photoemission on oxides and GaN: 7% off on average (our mark is 10%), and 3 are too large in size; the changes between them are 71% off (mark 50%), and 24 of 27 go the right way. This missed our marks. A search with twice the effort, from another seed, found a lower form, by over 0.02 J/m², in 3 of 34 films with an ending or moved ions that keep their phase. The largest gain was 0.09 J/m², or 8% of their mean surface energy. The records give the forms so found, but a film with no such start may have missed as much. With hydrogen on the faces, the levels depend on which of several nearly tied arrangements is lowest. In 33 of our first 94 watered films with several forms, those within 0.1 eV of each other differed by over 0.5 eV in the vacuum's step, and by up to 1.9 eV, or 30% of an ionisation energy. One-shot gaps are wider than self-consistent ones by 10% in TiO2, 32% in CeO2, and within 5% of them in our other compounds that had both."], "members": [{"member": "2 layers", "note": "A film that we count as having left this phase is 0.18 J/m² lower in r²SCAN+rVV10. Any faces with which it leaves its phase are passed over, so its faces needn't be those that it has at other thicknesses.", "r²SCAN+rVV10": 5.82, "one-shot HSE06": 6.54, "HSE06": 6.52}, {"member": "4 layers", "note": "A film that we count as having left this phase is 0.25 J/m² lower in r²SCAN+rVV10. Any faces with which it leaves its phase are passed over, so its faces needn't be those that it has at other thicknesses.", "r²SCAN+rVV10": 5.36, "one-shot HSE06": 6.09, "HSE06": 6.05}, {"member": "6 layers", "note": "A film that we count as having left this phase is 0.29 J/m² lower in r²SCAN+rVV10. Any faces with which it leaves its phase are passed over, so its faces needn't be those that it has at other thicknesses. The bare film that its change counts from is only metastable, 0.03 J/m² over one that has left the phase, in r²SCAN+rVV10.", "r²SCAN+rVV10": 6.77, "one-shot HSE06": 7.49, "HSE06": 7.49}, {"member": "8 layers", "note": "A film that we count as having left this phase is 0.43 J/m² lower in r²SCAN+rVV10. Any faces with which it leaves its phase are passed over, so its faces needn't be those that it has at other thicknesses.", "r²SCAN+rVV10": 6.86, "one-shot HSE06": 7.58, "HSE06": 7.57}], "agreement": {"margin": 0.05, "all methods": {"on_each_member's_sign": {"agree": 4, "disagree": 0}, "on_each_pair's_order": {"agree": 6, "disagree": 0}}, "one-shot HSE06 against r²SCAN+rVV10": {"on_each_member's_sign": {"agree": 4, "disagree": 0}, "on_each_pair's_order": {"agree": 6, "disagree": 0}, "mean_difference": 0.722, "mean_absolute_difference_as_percent_of_the_mean_size": 11.6, "mean_absolute_difference_in_changes_between_members_as_percent_of_their_mean_size": 0.6}, "HSE06 against r²SCAN+rVV10": {"on_each_member's_sign": {"agree": 4, "disagree": 0}, "on_each_pair's_order": {"agree": 6, "disagree": 0}, "mean_difference": 0.705, "mean_absolute_difference_as_percent_of_the_mean_size": 11.4, "mean_absolute_difference_in_changes_between_members_as_percent_of_their_mean_size": 1.8}}}, {"quantity": "the energy of the change from the bare film, against free H2O at 0 K, in eV for each (H2O taken up)", "methods_and_checks": ["Single points, in VASP unless another code is named, on r²SCAN+rVV10 structures that the learned potential PET-MAD searched, at 0 K with static nuclei. One-shot HSE06 is HSE06's energy and levels on r²SCAN+rVV10's orbitals, without self-consistency. r²SCAN+rVV10's adsorption energies of water, with no vibrations, against 10 heats measured on oxides' powders: 39% off on average (our mark is 25%), and 10 are too large in size; the changes between them are 59% off (mark 50%), and 26 of 33 go the right way. This missed our marks. r²SCAN+rVV10's adsorption energies of water and ammonia, with no vibrations, against 6 from thermal desorption off single faces of TiO2 and MgO: 24% off on average (our mark is 25%), and 5 are too large in size; the changes between them are 40% off (mark 50%), and 6 of 6 go the right way. This met our marks. r²SCAN+rVV10's surface energies with water, against 7 measured on powders: 62% off on average (our mark is 25%), and 0 are too large in size; the changes between them are 92% off (mark 50%), and 13 of 17 go the right way. This missed our marks. A search with twice the effort, from another seed, found a lower form, by over 0.02 J/m², in 3 of 34 films with an ending or moved ions that keep their phase. The largest gain was 0.09 J/m², or 8% of their mean surface energy. The records give the forms so found, but a film with no such start may have missed as much."], "members": [{"member": "2 layers", "note": "A film that we count as having left this phase is 0.18 J/m² lower in r²SCAN+rVV10. Any faces with which it leaves its phase are passed over, so its faces needn't be those that it has at other thicknesses.", "r²SCAN+rVV10": -1.242, "r²SCAN": -1.061, "PBEsol": -1.102, "LDA": -1.633, "one-shot HSE06": -0.838, "HSE06": -0.846}, {"member": "4 layers", "note": "A film that we count as having left this phase is 0.25 J/m² lower in r²SCAN+rVV10. Any faces with which it leaves its phase are passed over, so its faces needn't be those that it has at other thicknesses.", "r²SCAN+rVV10": -1.263, "r²SCAN": -1.079, "PBEsol": -1.125, "LDA": -1.632, "one-shot HSE06": -0.867, "HSE06": -0.876}, {"member": "6 layers", "note": "A film that we count as having left this phase is 0.29 J/m² lower in r²SCAN+rVV10. Any faces with which it leaves its phase are passed over, so its faces needn't be those that it has at other thicknesses. The bare film that its change counts from is only metastable, 0.03 J/m² over one that has left the phase, in r²SCAN+rVV10.", "r²SCAN+rVV10": -1.25, "r²SCAN": -1.072, "PBEsol": -1.107, "LDA": -1.596, "one-shot HSE06": -0.881, "HSE06": -0.888}, {"member": "8 layers", "note": "A film that we count as having left this phase is 0.43 J/m² lower in r²SCAN+rVV10. Any faces with which it leaves its phase are passed over, so its faces needn't be those that it has at other thicknesses.", "r²SCAN+rVV10": -1.171, "r²SCAN": -0.975, "PBEsol": -1.016, "LDA": -1.562, "one-shot HSE06": -0.794, "HSE06": -0.807}], "agreement": {"margin": 0.03, "all methods": {"on_each_member's_sign": {"agree": 4, "disagree": 0}, "on_each_pair's_order": {"agree": 3, "disagree": 1, "too_close_to_tell": 2}}, "r²SCAN against r²SCAN+rVV10": {"on_each_member's_sign": {"agree": 4, "disagree": 0}, "on_each_pair's_order": {"agree": 3, "disagree": 0, "too_close_to_tell": 3}, "mean_difference": 0.185, "mean_absolute_difference_as_percent_of_the_mean_size": 15.0, "mean_absolute_difference_in_changes_between_members_as_percent_of_their_mean_size": 20.1}, "PBEsol against r²SCAN+rVV10": {"on_each_member's_sign": {"agree": 4, "disagree": 0}, "on_each_pair's_order": {"agree": 3, "disagree": 0, "too_close_to_tell": 3}, "mean_difference": 0.144, "mean_absolute_difference_as_percent_of_the_mean_size": 11.7, "mean_absolute_difference_in_changes_between_members_as_percent_of_their_mean_size": 19.0}, "LDA against r²SCAN+rVV10": {"on_each_member's_sign": {"agree": 4, "disagree": 0}, "on_each_pair's_order": {"agree": 3, "disagree": 0, "too_close_to_tell": 3}, "mean_difference": -0.374, "mean_absolute_difference_as_percent_of_the_mean_size": 30.4, "mean_absolute_difference_in_changes_between_members_as_percent_of_their_mean_size": 55.3}, "one-shot HSE06 against r²SCAN+rVV10": {"on_each_member's_sign": {"agree": 4, "disagree": 0}, "on_each_pair's_order": {"agree": 3, "disagree": 0, "too_close_to_tell": 3}, "mean_difference": 0.386, "mean_absolute_difference_as_percent_of_the_mean_size": 31.4, "mean_absolute_difference_in_changes_between_members_as_percent_of_their_mean_size": 43.7}, "HSE06 against r²SCAN+rVV10": {"on_each_member's_sign": {"agree": 4, "disagree": 0}, "on_each_pair's_order": {"agree": 3, "disagree": 0, "too_close_to_tell": 3}, "mean_difference": 0.377, "mean_absolute_difference_as_percent_of_the_mean_size": 30.6, "mean_absolute_difference_in_changes_between_members_as_percent_of_their_mean_size": 44.0}}}, {"quantity": "the mean surface stress, in N/m", "methods_and_checks": ["Single points, in VASP unless another code is named, on r²SCAN+rVV10 structures that the learned potential PET-MAD searched, at 0 K with static nuclei. One-shot HSE06 is HSE06's energy and levels on r²SCAN+rVV10's orbitals, without self-consistency. It hasn't been checked against measurements. A search with twice the effort, from another seed, found a lower form, by over 0.02 J/m², in 3 of 34 films with an ending or moved ions that keep their phase. The largest gain was 0.09 J/m², or 8% of their mean surface energy. The records give the forms so found, but a film with no such start may have missed as much."], "members": [{"member": "2 layers", "note": "A film that we count as having left this phase is 0.18 J/m² lower in r²SCAN+rVV10. Any faces with which it leaves its phase are passed over, so its faces needn't be those that it has at other thicknesses.", "r²SCAN+rVV10": -1.39}, {"member": "4 layers", "note": "A film that we count as having left this phase is 0.25 J/m² lower in r²SCAN+rVV10. Any faces with which it leaves its phase are passed over, so its faces needn't be those that it has at other thicknesses.", "r²SCAN+rVV10": -0.44}, {"member": "6 layers", "note": "A film that we count as having left this phase is 0.29 J/m² lower in r²SCAN+rVV10. Any faces with which it leaves its phase are passed over, so its faces needn't be those that it has at other thicknesses. The bare film that its change counts from is only metastable, 0.03 J/m² over one that has left the phase, in r²SCAN+rVV10.", "r²SCAN+rVV10": -0.81}, {"member": "8 layers", "note": "A film that we count as having left this phase is 0.43 J/m² lower in r²SCAN+rVV10. Any faces with which it leaves its phase are passed over, so its faces needn't be those that it has at other thicknesses.", "r²SCAN+rVV10": -1.82}]}]}